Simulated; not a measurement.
{"property": "adsorption energy beyond DFT", "adsorbate": "TiCl4", "adsorbate_name": "titanium tetrachloride", "adsorbate_formula": "Cl4Ti", "surface": "bare W(110)", "series": ["Adsorption of compounds of Ti on bare W(110), changing the ligands", "Adsorption of the compounds MCl4 on bare W(110), changing the central atom M", "Adsorption of TiCl4 on the close-packed faces of bare metals, changing the metal", "Adsorption of TiCl4 on the metals, nitrides and oxides that meet in selective deposition, changing the surface"], "definition": "The energy of the slab with one adsorbate, less those of the relaxed clean slab and the free adsorbate, so that a negative one means binding. It has no zero-point, thermal or spin–orbit term.", "slab": "The slab was cut from the bulk crystal, with 4 atomic layers. The lowest 2 are held at the bulk's places. Its cell has 64 W, and one adsorbate on one side, which is 0.88 per nm².", "structures": "A value beyond DFT is from single points on r²SCAN+rVV10's lattice and structures, and not at its own minimum. The structure with the adsorbate is the lowest found in which it stays whole, from poses that learned potentials proposed. Its Ti is bonded to 4 W of the surface; 4 of its Cl are each bonded to 1 W of the surface.", "methods": {"RPA": "Exact exchange and the RPA's correlation on PBEsol's orbitals, with PAW, cutoffs of 570 eV for the orbitals and 200 eV for the response, and the DFT code's own corrections for that cutoff and for the mesh. It takes the whole slab, without spin, in a cell 22 Å high, with a shifted 2×2 mesh, and the free adsorbate in a box. The slab has Fermi–Dirac smearing of 0.1 eV.", "the functionals": "Plane-wave PAW DFT, with a dipole correction and Gaussian smearing of 0.2 eV, extrapolated to none. r²SCAN+rVV10 relaxed the slabs at a cutoff of 570 eV with a Γ-centred 3×3 mesh. rev-vdW-DF2 and vdW-DF2 each relaxed the lowest structure and its references again, with no search of its own (so a looser form may be lower in it) and with the slab scaled to its own lattice, at 510 eV (570 for vdW-DF2). The free adsorbate is in a box, at Γ with 0.01 eV of smearing. The DFT code's cutoffs are the middle of a smooth edge, and its single points have its search for lower electronic states. The slab's runs have no spin, and that with the adsorbate was tested for a magnetic state."}, "known_errors": {"beyond DFT": "This sort of face and adsorbate is unchecked against measurements. Against 16 measured energies of NH₃ and small organic molecules on Cu, Ag, Au and Pt, RPA erred by 0.12 eV (18%) on average, and missed our marks for changes between like cases; r²SCAN+rVV10 erred by 0.22 eV (31%) in the same cases. In tests of convergence alone, a finer mesh or a higher response cutoff moved the RPA by 0.01 eV (1%) on average.", "the functionals": "Against 16 measured energies of NH₃ and small organic molecules on Cu, Ag, Au and Pt, r²SCAN+rVV10 failed our check. It missed them by 0.22 eV on average (31% of their mean), always binding too strongly, and changes between like cases by 0.22 eV (42%). The other methods' errors in the energies were 11% in rev-vdW-DF2, 34% in vdW-DF2 and 55% in RPBE (4 cases). None of those adsorbates had Cl or Ti. Against the RPA on its own structures, on Cu, Ru, Mo and TiN, r²SCAN+rVV10 bound molecules more strongly by 0.42 eV on average (44%, in 38 cases), and atoms and radicals by 0.45 eV (12%, in 17). rev-vdW-DF2 did so by 21% and 13%. In 70 random cases, two searches that were at least as thorough as this one differed by over 0.05 eV in five (by up to 1.2 eV, or about 50%), and in a sixth only one of them found a minimum with the molecule whole. So a lower structure is missed in a few per cent or more. In 25 cases, 1.3 to 2 times the area moved the energy by 0.02 eV on average (1%), and 0.19 at most. On ten metallic faces two more held layers moved CO's and O's energies by 0.06 eV on average (2%), and by 0.13 at most."}, "notes": ["In r²SCAN+rVV10 the search also met a lower product of a reaction, so the whole adsorbate is at best metastable."], "doubts": ["Some of these results are doubtful; see the notes after them."], "adsorption_energy_eV": {"RPA": -3.6, "r²SCAN+rVV10": -3.78, "rev-vdW-DF2": -3.44, "vdW-DF2": -2.13}, "agreement": "All the methods agree on the sign.", "structure": {"about": "In Å, from the slab's nearest atom, with z along the outward normal.", "cell_ang": [[10.951, 0.0, 0.0], [-3.65, 10.325, 0.0], [0.0, 0.0, 28.0]], "adsorbate": ["Ti -1.80 1.27 2.07", "Cl -3.17 -0.69 2.33", "Cl 0.14 -0.10 2.49", "Cl -0.42 3.23 2.33", "Cl -3.74 2.64 2.49"], "nearest_atoms_of_the_slab": ["W 0.00 0.00 0.00", "W -3.60 2.54 0.00", "W -2.74 -0.07 -0.08", "W -0.85 2.61 -0.08", "W -1.78 -2.65 -0.13", "W -1.81 5.19 -0.13", "W 0.96 5.17 -0.16", "W -4.55 -2.63 -0.16", "W 1.90 2.56 -0.13", "W -5.50 -0.02 -0.13", "W 2.76 -0.02 -0.12", "W -6.36 2.56 -0.12", "W 0.94 -2.60 -0.12", "W -4.54 5.14 -0.12"]}, "notes_on_the_results": {"doubts": ["The RPA's value includes a correction of +0.39 eV for its mesh, which may be too coarse."]}, "run_times": ["the RPA on PBEsol's orbitals, in the DFT code, 2 runs (64 to 69 atoms): 197 to 210 s each on one H200.", "the RPA on PBEsol's orbitals, for the free adsorbate, in the DFT code (5 atoms): 21 s on one H200."]}